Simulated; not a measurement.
{"formula": "Pd14AgTe", "space_group": "Amm2", "property": "orbital make-up of the electronic states", "method": {"name": "r²SCAN, with Löwdin's projections of the states", "program": "our DFT code", "known_error": "In our tests on 61 crystals, our DFT code and VASP agreed within 0.05 eV on a centre and 1 point on a share nine times in ten, but another choice of orbitals often changes a share by 10 to 60% of itself, and typically moves a centre by 0.1 eV, or by 0.3 for an early metal's d and 0.7 for a metal's p."}, "notes": ["Our DFT code projects the states on free atoms' orbitals, made orthogonal by Löwdin's method, and our own script averages over energy, so counts and shares are approximate.", "A shell's centre is the mean energy of the middle 80% of its filled states, over all its element's atoms, and its marks are the means around their 10% and 90% points. Its count includes its share of the bonds, so a formally empty shell has one too.", "Energies are from the Fermi level, and states are counted down to −12 eV, or −17 for Te 5s and Te 5p. A shell may have gaps between its marks, so its centre is a mean and needn't be a level. Weight in a distant band can pull a mark far out, and the centre too.", "Densities of states are of both spins, and are converged to about 5%, except beside narrow peaks and in dips. Those at the Fermi level are averaged over about 0.1 eV, so beside a steep edge they take in its tail.", "The rest of the states lies in shells that aren't named, such as most elements' outer s, or in no orbital, as between the atoms. Most metals' empty p shells aren't projected on, so their neighbours' counts and shares take in part of that weight.", "These states are calculated without spin–orbit coupling, which would split Te 5p."], "caution": "The crystal's structure or ground state is in some doubt; see the notes after the results.", "values": {"filled_shells": {"Pd 4d": {"electrons_per_atom": 9.3, "centre_eV": -2.41, "lower_mark_eV": -4.5, "upper_mark_eV": -0.5}, "Ag 4d": {"electrons_per_atom": 9.8, "centre_eV": -4.56, "lower_mark_eV": -5.7, "upper_mark_eV": -2.2}, "Te 5s": {"electrons_per_atom": 1.7, "centre_eV": -12.67, "lower_mark_eV": -13.5, "upper_mark_eV": -3.8}, "Te 5p": {"electrons_per_atom": 3.8, "centre_eV": -5.58, "lower_mark_eV": -7.0, "upper_mark_eV": -1.6}}, "states_at_the_fermi_level_per_eV_per_atom": 1.15, "mean_states_per_eV_per_atom_in_ranges_from_the_fermi_level": {"−1.5 to 0 eV": 1.74, "−0.3 to 0 eV": 1.65, "0 to 0.3 eV": 0.82, "0 to 1.5 eV": 0.4}, "shares_at_the_fermi_level_percent": {"Pd 4d": 90, "Te 5p": 3, "the rest": 6}, "states_at_the_fermi_level_per_eV_per_atom_of_its_element": {"Pd 4d": 1.19, "Ag 4d": 0.088, "Te 5s": 0.089, "Te 5p": 0.5}}, "structure": {"cell": {"a": 9.112, "b": 5.768, "c": 9.433}, "sites": [["Pd", "2a", 0, 0, 0], ["Pd", "2a", 0, 0, 0.4961], ["Pd", "4c", 0.244, 0, 0.6757], ["Pd", "4c", 0.2463, 0, 0.1807], ["Pd", "4d", 0, 0.2491, 0.7484], ["Pd", "4e", 0.5, 0.2479, 0.6169], ["Pd", "8f", 0.25, 0.2464, 0.929], ["Ag", "2b", 0.5, 0, 0.3641], ["Te", "2b", 0.5, 0, 0.8672]], "relaxed_in": "r²SCAN", "starting_structure": "a calculated one from the Alexandria database"}, "ground_state": {"method": "r²SCAN", "program": "our DFT code", "energy_above_hull_meV_per_atom": 45, "magnetic_order": "ferromagnetic", "kind_of_order_is_decided_in_this_method": false}, "notes_on_the_results": {"notes": ["Within 1.5 eV of the Fermi level the density of states, per eV and atom and averaged over about 0.1 eV, is highest (2.04) at −0.35 eV. Within 1.5 eV of the Fermi level it is lowest (0.24) at +0.90 eV.", "The remaining notes are on the crystal's structure and ground state.", "The magnetic order is undecided, since the lowest states are too close to rank with confidence. DFT often gives a metal weak moments that the real one lacks, so this one's may not be real."]}, "run_times": {"this_property": ["Our DFT code, r²SCAN single point with density of states, 2 runs (16 atoms, 1,568-point k-mesh for the density of states, spin-polarised): 8.7 min (196 k-points) and 11 min (726 k-points) on 16 vCPUs (Intel Xeon)."]}}